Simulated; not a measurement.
{"formula": "Mg2MnCo5B2", "space_group": "Pbam", "property": "altermagnetism and spin splitting", "method": {"name": "r²SCAN", "program": "The DFT code and BoltzTraP2 26.3.1", "known_error": "Its classing of a given order agreed with a second analysis for all 137 antiferromagnets in our tests, and r²SCAN overstated the largest splitting by 40% in the one metal that we set against photoemission (Yang et al., arXiv:2405.12575)."}, "notes": ["These values belong to the calculated collinear order, which may well not be the real one, and another order would have others.", "The remaining notes are on the crystal's structure and ground state.", "r²SCAN puts the magnetic metals Cr, Fe and Co too low in energy beside many of their compounds, so one that has been made can seem unstable, most of all where that element is among its competing phases.", "r²SCAN can give a metal moments that are too large, or that the real one lacks, and can choose the wrong order."], "values": {"is_altermagnet": true, "largest_spin_moment_within_a_sphere_μB": 3.33, "wave_type": "d", "mean_splitting_in_the_top_1_eV_of_filled_states_eV": 0.019, "mean_splitting_in_the_bottom_1_eV_of_empty_states_eV": 0.039, "largest_splitting_in_those_filled_states_eV": 0.151, "largest_spin_polarisation_of_a_current_percent": null, "is_clearly_below_other_sorts_of_order": false, "best_other_order_less_best_altermagnet_meV_per_magnetic_atom": null}, "structure": {"cell": {"a": 8.624, "b": 8.825, "c": 2.839}, "sites": [["Mg", "4g", 0.1904, 0.3351, 0], ["Mn", "2a", 0, 0, 0], ["Co", "2d", 0, 0.5, 0.5], ["Co", "4h", 0.0539, 0.7752, 0.5], ["Co", "4h", 0.2202, 0.0809, 0.5], ["B", "4g", 0.1186, 0.6249, 0]], "relaxed_in": "r²SCAN", "starting_structure": "a calculated one from the Alexandria database"}, "ground_state": {"method": "r²SCAN", "program": "dft", "energy_above_hull_meV_per_atom": 83, "magnetic_order": "antiferromagnetic"}, "notes_on_the_results": {"notes": ["In the calculated order, spins are parallel out to 2.48 Å, and opposed in all of the Co1–Co3 pairs at 2.52 Å and in all of the Co2–Co3 pairs at 2.59 Å. An element's sites are numbered as they come in the structure. The real crystal's pattern can be another.", "It is an altermagnet, of d-wave type. No translation or inversion takes one spin's atoms to the other's, but a twofold screw rotation does. So the two spins' bands are split, with a sign that changes across two surfaces through Γ. Of the orders that were searched, the best that isn't an altermagnet came out no higher than it. That compares the best order of each sort on the structure and k-points of the search's rougher runs, and so leaves out what each gains by relaxing. An order that alternates from cell to cell is no altermagnet. For each of the 7 distinct ways to double the cell, the one that is most like this order was also run, with no atom moved from this order's own relaxed structure. The lowest of those, which alternates across the (010) planes, lies 7.6 meV per Mn or Co atom higher.", "The splittings leave out spin–orbit coupling, and are between each band and the same band of the other spin at its k-point. A mean splitting is over a mesh of 1,009 k-points that is skewed to keep off the planes where symmetry allows no splitting. The largest splitting found in the top 1 eV of the filled states is 0.15 eV, between −0.10 and +0.05 eV from the Fermi level, at a point near k = (0.18, 0.21, 0.39). Bands are paired in order of energy, which understates a splitting where they cross. By BoltzTraP2, at 300 K and with one relaxation time for both spins, a current is polarised by 3% at most, which is less than the k-mesh resolves. Here k is in the reciprocal axes of the conventional cell.", "Its class and wave type belong to the distorted crystal, and can be others in space group P4/mbm, with which the relaxation began.", "The remaining notes are on the crystal's structure and ground state.", "The crystal's relaxation began in space group P4/mbm with 20 atoms in the primitive cell, and didn't keep that symmetry."]}, "run_times": {"this_property": ["r²SCAN single point with band energies, 2 runs (20 atoms, 384 k-points, bands at 252 k-points, spin-polarised): 2.0 to 2.1 min each on 16 vCPUs (Intel Xeon).", "BoltzTraP2, band interpolation and Boltzmann transport for one spin (20 atoms, 13 bands, 279 irreducible k-points): 2 s on 16 vCPUs (AMD EPYC).", "r²SCAN single point, 8 runs (spin-polarised): from 42 s to 3.8 min (both of those: 40 atoms, 160 k-points) on 16 vCPUs, summing to 19 min.", "Together these used 6.3 vCPU-hours."]}}